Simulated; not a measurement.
{"formula": "K2TlPuCl6", "space_group": "P2_1/c", "property": "orbital make-up of the electronic states", "method": {"name": "r²SCAN+U (U = 1 eV on Pu), with Löwdin's projections of the states", "program": "dft", "known_error": "We haven't tested it with a U on an f shell, and without a U another choice of orbitals often changes a share by 10 to 60% of itself, and typically moves a centre by 0.1 eV, or by 0.3 for an early metal's d and 0.7 for a metal's p."}, "notes": ["The DFT code projects the states on free atoms' orbitals, made orthogonal by Löwdin's method, and our own script averages over energy, so counts and shares are approximate.", "A shell's centre is the mean energy of the middle 80% of its filled states, over all its element's atoms, and its marks are the means around their 10% and 90% points. Its count includes its share of the bonds, so a formally empty shell has one too.", "Energies are from the valence-band top, and states are counted down to −12 eV, or −17 for K 3p, Tl 6s, Tl 6p, Pu 6d and Cl 3p. A shell may have gaps between its marks, so its centre is a mean and needn't be a level. Weight in a distant band can pull a mark far out, and the centre too.", "The U lowers the filled states of the shell that it acts on and raises the empty ones, so these figures depend on its size.", "In reality the 5f states of Pu are much changed by spin–orbit coupling and by correlation, which are left out, so their figures are only a rough guide.", "The shares of the highest filled and the lowest empty state are means over any states that are degenerate with them. Those within 0.3 eV can differ, since a flatter band nearby can outweigh that state.", "The rest of the states lies in shells that aren't named, such as most elements' outer s, or in no orbital, as between the atoms. Most metals' empty p shells aren't projected on, so their neighbours' counts and shares take in part of that weight.", "The d shell of Pu is wide enough to take in part of the neighbours' states, so its weight in the filled states can be too high.", "These states are calculated without spin–orbit coupling, which would split Tl 6p.", "The remaining notes are on the crystal's structure and ground state.", "With spin–orbit coupling a gap in r²SCAN+U is usually too narrow, so it needn't be nearer the real one than the gap without.", "r²SCAN+U can choose the wrong magnetic order, or give one to a crystal that really has none."], "caution": "The crystal's structure or ground state is in some doubt; see the notes after the results.", "structure": {"cell": {"a": 7.506, "b": 8.13, "c": 12.643, "beta": 122.44}, "sites": [["K", "4e", 0.2041, 0.0798, 0.7366], ["Tl", "2a", 0, 0, 0], ["Pu", "2d", 0.5, 0, 0.5], ["Cl", "4e", 0.1494, 0.1707, 0.4459], ["Cl", "4e", 0.2492, 0.7222, 0.4119], ["Cl", "4e", 0.4156, 0.0745, 0.2673]], "relaxed_in": "r²SCAN+U (U = 1 eV on Pu)", "starting_structure": "a calculated one from the Alexandria database"}, "values": {"filled_shells": {"K 3p": {"electrons_per_atom": 6.0, "centre_eV": -12.96, "lower_mark_eV": -13.0, "upper_mark_eV": -12.9}, "Tl 6s": {"electrons_per_atom": 1.9, "centre_eV": -3.89, "lower_mark_eV": -5.1, "upper_mark_eV": -1.3}, "Tl 6p": {"electrons_per_atom": 0.7, "centre_eV": null, "lower_mark_eV": null, "upper_mark_eV": -2.4}, "Pu 6d": {"electrons_per_atom": 1.8, "centre_eV": null, "lower_mark_eV": null, "upper_mark_eV": -2.7}, "Pu 5f": {"electrons_per_atom": 5.2, "centre_eV": -0.53, "lower_mark_eV": -2.3, "upper_mark_eV": 0.0}, "Cl 3p": {"electrons_per_atom": 5.5, "centre_eV": -2.67, "lower_mark_eV": -3.5, "upper_mark_eV": -1.9}}, "shares_within_0.3_eV_of_the_valence_band_top_percent": {"Pu 5f": 92, "Cl 3p": 7, "the rest": 1}, "shares_within_0.3_eV_of_the_conduction_band_bottom_percent": {"Pu 5f": 92, "Cl 3p": 6, "Tl 6p": 1, "the rest": 2}, "shares_of_the_highest_filled_state_percent": {"Pu 5f": 99}, "shares_of_the_lowest_empty_state_percent": {"Pu 5f": 92, "Cl 3p": 4, "Tl 6p": 2, "the rest": 2}, "other_spins_edge_below_the_valence_band_top_eV": 1.17, "other_spins_edge_above_the_conduction_band_bottom_eV": 1.64, "top_and_bottom_have_opposite_spins": false}, "ground_state": {"method": "r²SCAN+U", "program": "dft", "energy_above_hull_meV_per_atom": 31, "magnetic_order": "ferromagnetic", "kind_of_order_is_decided_in_this_method": false}, "notes_on_the_results": {"notes": ["Part of Tl 6p lies far down, among the s bands, which pull its lower mark down to −14.8 eV, and can pull its centre too, which comes out at −5.18 eV, so neither is given as a value.", "Part of Pu 6d lies far down, among the s bands, which pull its lower mark down to −15.0 eV, and can pull its centre too, which comes out at −5.77 eV, so neither is given as a value.", "The highest energy at which K 3p holds most of the states is −12.85 eV, and the next band begins 2.35 eV above that.", "The remaining notes are on the crystal's structure and ground state.", "The ground state's moments on plutonium are the spins alone, without the orbital moments that spin–orbit coupling brings. The real moments on plutonium, and their order, may be quite different, or they may vanish.", "The magnetic order is undecided, since the lowest states are too close to rank with confidence. The spins lie 7.5 Å or more apart and hardly couple, so they would be paramagnetic at all but the lowest temperatures.", "The electrons with a U may settle in several states, and this is the lowest that a search found in this cell."]}, "run_times": {"this_property": ["r²SCAN+U single point with density of states (20 atoms, 36 k-points, 336-point k-mesh for the density of states, spin-polarised): 3.6 min on 16 vCPUs (Intel Xeon)."]}}